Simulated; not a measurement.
{"material": "amorphous SiO₂/largely crystalline HfO₂ with an oxide layer of 75% In and 25% Sr", "family": "dipole layers between amorphous silica and largely crystalline hafnia", "design": {"dopant": "In", "codopant": "Sr", "share": 25}, "added_cations_1e14_per_cm2": {"In": 5.44, "Sr": 1.81}, "method": "Learned potentials made this structure. NEP89 quenched the two films, and PET-MAD relaxed them, and then, with every mass set to 25 u, melted the middle of the stack at 5000 K, held it at 3200 K for 4.5 ps, cooled it to 1400 K in 9 ps and then to 100 K, and relaxed it. r²SCAN at 500 eV (PAW, Γ point, dipole correction) then relaxed it for up to 12 steps, towards 0.12 eV/Å. Atoms tagged 0 stayed where the potentials put them, and those tagged 2 moved as one body. The undoped stacks' and crystalline oxides' values were calculated beforehand in the DFT code, with the same PAW files. A threshold shift is the vacuum step of a blank, which is the same stack with a layer of HfO₂, less this stack's.", "check_against_measurements": "This method missed its check: for six elements, differences between mean shifts were 0.32 V off, where 0.25 was allowed and predicting no change gives 0.44. That supports a large change's direction, and not its size. The other quantities are unchecked. No measured shift was compared for In. Measured with Sr alone, in other stacks: the most negative of five caps of unknown dose (Kirsch et al., Applied Physics Letters, 2008), whose shifts were 0.25 to 0.6 V in size (Sivasubramani et al., VLSI Symposium 2007).", "limits": "There is no silicon channel, gate metal or fixed charge, and the layer was put at the interface by hand. The potentials have no explicit long-range electrostatics. PET-MAD's energies favour large dipoles more than r²SCAN's do, so it probably exaggerates differences between layers. The slab's free faces can set its gap. The melt's height is fixed by an assumed volume for each oxide, which the added thickness mostly repeats.", "note": "This is one small glass. Its step scatters from glass to glass by 0.6 to 1.2 V, depending on the layer, so only the mean of many is a prediction. A state's shares are as the DFT code divides it among the atoms, and another division would give other shares.", "zero_of_the_shifts": "The blank only adds HfO₂ to HfO₂, which should shift nothing, yet its vacuum step lies 0.26 ± 0.05 V from that of the stack with no layer, for an unknown cause. So the zero of these shifts is unsure by about that much, and those from the blank were mostly more negative than the measured ones.", "threshold_shift_of_all_cells_V": {"mean": -0.549, "standard_error": 0.076, "cells": 127, "mean_from_the_stack_with_no_layer": -0.278}, "r2SCAN": {"vacuum_step_hafnia_less_silica_eV": -1.744, "slab_gap_eV": 3.741, "highest_filled_state_shares": {"Si": 0.01, "O": 0.95, "Hf": 0.02, "Sr": 0.0, "In": 0.01}, "lowest_empty_state_shares": {"Si": 0.04, "O": 0.57, "Hf": 0.11, "Sr": 0.02, "In": 0.25}, "threshold_shift_V": -0.658, "largest_force_left_eV_per_angstrom": 0.109, "dopants": {"In": {"effective_coordination_number": 4.72, "oxygen_bond_angstrom": 2.122, "share_of_its_oxygens_on_Si": 0.5, "share_of_its_oxygens_on_Hf": 0.62}, "Sr": {"effective_coordination_number": 4.97, "oxygen_bond_angstrom": 2.615, "share_of_its_oxygens_on_Si": 0.89, "share_of_its_oxygens_on_Hf": 0.11}}, "Si_O_Si_bridges": 39, "oxygens_on_one_Si": 18, "O_O_bonds": 0}, "structure_from_the_learned_potentials": {"cell_angstrom": [10.5, 10.5, 29.0], "elements": "Si O O O O O Si Si Si O O Si O O O O Si O Si O O Si Si O O O Si O O Si O O Si Si O Si O Si O O Si Si Si O O O O O Si O O O O O O O O O Si O O O Si O Si O Si O O O Si O Hf Hf Hf O O O O O O O O O O O O Hf Hf Hf O O Hf Hf Hf O Hf Hf O Hf Hf O O O O O Hf O O O Hf Hf O Hf O O O Hf O Hf O O O O O O O O Hf O O O O O O Hf Hf Hf O Hf O O O O Sr In In O O O O O In Sr O In In O O In O O O", "tags": "1110001011101001010110000001010001111000110010010101001010110110100101012222112221122111111211222121212111221111211122122111122222122121222111221111111111111111111", "positions_angstrom": [[9.178, 5.971, 11.277], [8.92, 5.211, 9.873], [4.591, 9.85, 10.087], [1.648, 9.165, 5.645], [3.771, 7.743, 5.268], [7.476, 1.032, 5.908], [4.607, 2.278, 12.798], [8.667, 5.42, 8.322], [10.0, 7.88, 16.057], [4.873, 0.72, 13.276], [7.365, 3.255, 10.494], [5.131, 8.196, 6.054], [9.594, 1.676, 15.928], [7.151, 5.95, 8.202], [3.136, 3.356, 7.211], [8.388, 7.381, 11.255], [9.757, 3.975, 6.299], [8.723, 5.221, 12.601], [4.71, 3.02, 7.183], [4.834, 2.58, 11.237], [1.803, 4.328, 9.458], [0.182, 9.459, 6.261], [2.316, 7.725, 5.964], [6.136, 0.165, 7.931], [9.752, 8.157, 5.924], [8.655, 4.036, 7.488], [6.038, 0.501, 6.371], [2.996, 8.814, 12.045], [9.465, 2.635, 5.494], [1.077, 4.533, 10.942], [4.958, 1.707, 6.245], [1.26, 6.576, 5.545], [10.224, 6.617, 6.109], [4.176, 8.55, 11.018], [2.922, 4.44, 14.71], [5.995, 2.501, 10.109], [8.797, 8.986, 15.855], [5.891, 5.716, 7.213], [1.317, 1.88, 8.512], [0.708, 3.971, 7.016], [6.056, 10.194, 9.454], [2.163, 3.606, 13.578], [0.189, 0.71, 8.671], [9.818, 6.382, 7.681], [8.71, 3.509, 14.574], [0.458, 9.828, 7.837], [9.933, 0.17, 5.546], [6.595, 0.986, 10.244], [9.016, 1.282, 6.262], [0.19, 3.238, 11.213], [6.062, 6.858, 6.039], [10.317, 0.57, 10.247], [9.345, 1.273, 7.883], [4.539, 5.926, 8.104], [3.601, 7.462, 9.949], [2.402, 7.455, 7.574], [0.804, 2.957, 14.185], [9.585, 5.311, 5.371], [4.338, 0.219, 14.753], [2.934, 2.288, 12.956], [4.741, 8.423, 7.625], [5.594, 7.942, 11.644], [9.829, 2.326, 14.383], [5.104, 2.772, 8.727], [7.162, 8.419, 11.379], [5.697, 9.625, 5.548], [1.774, 3.389, 8.081], [0.334, 6.002, 11.177], [5.662, 4.224, 6.613], [2.073, 4.638, 12.288], [3.788, 7.325, 8.381], [7.109, 9.048, 9.872], [4.437, 4.538, 23.292], [7.938, 9.79, 23.311], [6.187, 1.874, 22.196], [7.937, 0.758, 21.918], [2.476, 7.421, 19.549], [8.471, 4.322, 17.804], [6.189, 8.496, 23.68], [4.438, 3.285, 21.708], [7.941, 8.54, 21.725], [0.12, 7.781, 17.63], [8.024, 1.777, 18.074], [6.185, 5.685, 23.725], [6.184, 0.439, 23.732], [4.382, 1.885, 18.305], [2.641, 2.158, 20.14], [2.896, 5.948, 18.013], [4.437, 8.603, 19.469], [7.287, 9.089, 14.55], [6.141, 7.559, 20.204], [4.437, 0.758, 21.911], [9.633, 5.962, 18.336], [1.04, 3.655, 19.633], [4.437, 9.792, 23.308], [0.937, 0.759, 21.911], [0.937, 4.539, 23.298], [7.963, 3.282, 19.622], [4.44, 8.537, 21.724], [2.66, 0.873, 18.575], [7.936, 4.538, 23.296], [9.439, 6.344, 15.939], [2.687, 0.442, 23.728], [6.3, 4.55, 19.352], [7.848, 7.086, 18.183], [6.665, 4.759, 15.923], [2.689, 7.128, 22.205], [9.684, 3.246, 23.671], [9.694, 4.637, 19.915], [1.07, 2.214, 18.132], [4.59, 3.42, 19.573], [0.826, 8.758, 19.482], [9.69, 8.498, 23.681], [7.821, 8.522, 19.585], [0.979, 5.129, 18.093], [0.696, 8.316, 15.057], [7.938, 6.013, 21.913], [9.686, 1.876, 22.2], [2.702, 6.95, 16.32], [9.689, 7.129, 22.206], [2.689, 5.686, 23.726], [9.767, 2.058, 19.96], [9.471, 9.873, 19.24], [9.749, 7.376, 20.027], [2.883, 4.621, 19.719], [2.688, 3.246, 23.663], [0.933, 3.286, 21.714], [9.688, 0.441, 23.732], [2.687, 1.875, 22.194], [7.937, 3.286, 21.711], [3.864, 9.785, 17.754], [9.687, 5.686, 23.726], [0.939, 6.011, 21.912], [2.548, 9.909, 19.942], [0.938, 8.536, 21.724], [9.91, 1.025, 18.126], [0.937, 9.793, 23.307], [6.188, 7.128, 22.204], [6.186, 3.244, 23.665], [7.903, 3.041, 16.372], [6.253, 2.182, 20.154], [5.318, 3.342, 13.722], [4.439, 6.011, 21.907], [2.687, 8.498, 23.678], [1.482, 0.274, 12.247], [8.013, 5.602, 14.456], [4.589, 3.442, 15.674], [1.105, 10.151, 17.76], [6.276, 9.699, 18.906], [9.525, 1.361, 13.114], [5.713, 10.016, 15.445], [4.302, 4.502, 17.51], [5.743, 0.548, 17.448], [2.517, 6.948, 13.813], [7.538, 9.407, 12.615], [6.221, 5.818, 17.688], [8.985, 2.123, 11.126], [3.196, 9.58, 14.616], [3.758, 1.402, 15.686], [2.312, 8.965, 16.368], [6.226, 2.112, 16.209], [4.656, 7.093, 18.199], [6.826, 7.285, 14.483]]}, "structure_after_r2SCAN": {"cell_angstrom": [10.5, 10.5, 29.0], "elements": "Si O O O O O Si Si Si O O Si O O O O Si O Si O O Si Si O O O Si O O Si O O Si Si O Si O Si O O Si Si Si O O O O O Si O O O O O O O O O Si O O O Si O Si O Si O O O Si O Hf Hf Hf O O O O O O O O O O O O Hf Hf Hf O O Hf Hf Hf O Hf Hf O Hf Hf O O O O O Hf O O O Hf Hf O Hf O O O Hf O Hf O O O O O O O O Hf O O O O O O Hf Hf Hf O Hf O O O O Sr In In O O O O O In Sr O In In O O In O O O", "tags": "1110001011101001010110000001010001111000110010010101001010110110100101012222112221122111111211222121212111221111211122122111122222122121222111221111111111111111111", "positions_angstrom": [[9.256, 6.04, 11.213], [8.918, 5.216, 9.871], [4.607, 9.881, 10.071], [1.648, 9.165, 5.645], [3.771, 7.743, 5.268], [7.476, 1.032, 5.908], [4.496, 2.269, 12.707], [8.667, 5.42, 8.322], [9.999, 7.914, 15.857], [4.812, 0.726, 13.178], [7.31, 3.311, 10.539], [5.131, 8.196, 6.054], [9.54, 1.694, 15.748], [7.151, 5.95, 8.202], [3.136, 3.356, 7.211], [8.414, 7.418, 11.199], [9.757, 3.975, 6.299], [8.93, 5.344, 12.597], [4.71, 3.02, 7.183], [4.747, 2.54, 11.155], [1.847, 4.352, 9.418], [0.182, 9.459, 6.261], [2.316, 7.725, 5.964], [6.136, 0.165, 7.931], [9.752, 8.157, 5.924], [8.655, 4.036, 7.488], [6.038, 0.501, 6.371], [2.985, 8.82, 11.982], [9.465, 2.635, 5.494], [1.073, 4.582, 10.856], [4.958, 1.707, 6.245], [1.26, 6.576, 5.545], [10.224, 6.617, 6.109], [4.199, 8.581, 10.994], [2.849, 4.433, 14.628], [5.976, 2.523, 10.105], [8.798, 9.032, 15.711], [5.891, 5.716, 7.213], [1.317, 1.88, 8.512], [0.708, 3.971, 7.016], [6.072, 10.226, 9.451], [2.092, 3.615, 13.485], [0.189, 0.71, 8.671], [9.818, 6.382, 7.681], [8.578, 3.462, 14.335], [0.458, 9.828, 7.837], [9.933, 0.17, 5.546], [6.627, 1.02, 10.232], [9.016, 1.282, 6.262], [0.119, 3.335, 11.1], [6.062, 6.858, 6.039], [10.308, 0.574, 10.238], [9.345, 1.273, 7.883], [4.539, 5.926, 8.104], [3.646, 7.462, 9.949], [2.402, 7.455, 7.574], [0.704, 3.057, 14.093], [9.585, 5.311, 5.371], [4.294, 0.218, 14.652], [2.823, 2.271, 12.871], [4.741, 8.423, 7.625], [5.623, 8.003, 11.632], [9.768, 2.346, 14.216], [5.104, 2.772, 8.727], [7.19, 8.455, 11.331], [5.697, 9.625, 5.548], [1.774, 3.389, 8.081], [0.399, 6.095, 11.033], [5.662, 4.224, 6.613], [2.046, 4.658, 12.209], [3.788, 7.325, 8.381], [7.127, 9.073, 9.828], [4.413, 4.575, 23.048], [7.913, 9.827, 23.066], [6.162, 1.91, 21.951], [7.913, 0.795, 21.673], [2.456, 7.455, 19.329], [8.481, 4.32, 17.573], [6.164, 8.533, 23.435], [4.414, 3.322, 21.463], [7.916, 8.576, 21.48], [0.134, 7.802, 17.415], [7.961, 1.775, 17.848], [6.16, 5.722, 23.48], [6.159, 0.476, 23.487], [4.355, 1.935, 18.079], [2.61, 2.192, 19.889], [2.851, 5.973, 17.81], [4.422, 8.622, 19.242], [7.258, 9.131, 14.452], [6.128, 7.56, 19.954], [4.413, 0.794, 21.666], [9.621, 5.974, 18.11], [1.005, 3.675, 19.392], [4.412, 9.829, 23.063], [0.912, 0.796, 21.666], [0.912, 4.576, 23.053], [7.935, 3.304, 19.385], [4.415, 8.574, 21.479], [2.634, 0.911, 18.317], [7.911, 4.574, 23.051], [9.436, 6.379, 15.748], [2.662, 0.479, 23.484], [6.288, 4.578, 19.109], [7.846, 7.114, 17.942], [6.635, 4.787, 15.747], [2.664, 7.164, 21.96], [9.659, 3.283, 23.426], [9.667, 4.672, 19.697], [1.034, 2.24, 17.884], [4.554, 3.468, 19.342], [0.806, 8.803, 19.266], [9.666, 8.535, 23.436], [7.817, 8.532, 19.36], [0.952, 5.133, 17.859], [0.668, 8.356, 14.832], [7.913, 6.05, 21.668], [9.662, 1.913, 21.955], [2.659, 6.945, 16.106], [9.664, 7.166, 21.961], [2.664, 5.723, 23.481], [9.739, 2.088, 19.712], [9.448, 9.892, 18.995], [9.725, 7.406, 19.795], [2.841, 4.662, 19.517], [2.664, 3.283, 23.418], [0.908, 3.322, 21.469], [9.664, 0.478, 23.488], [2.663, 1.912, 21.949], [7.912, 3.323, 21.466], [3.865, 9.808, 17.569], [9.662, 5.723, 23.481], [0.914, 6.047, 21.667], [2.495, 9.965, 19.71], [0.913, 8.573, 21.479], [9.874, 1.048, 17.879], [0.913, 9.83, 23.062], [6.163, 7.165, 21.959], [6.161, 3.281, 23.42], [7.829, 3.064, 16.154], [6.222, 2.208, 19.905], [5.2, 3.361, 13.603], [4.414, 6.048, 21.662], [2.663, 8.535, 23.433], [1.378, 0.148, 12.272], [7.973, 5.638, 14.325], [4.492, 3.42, 15.55], [1.076, 10.185, 17.518], [6.269, 9.712, 18.72], [9.547, 1.346, 12.97], [5.686, 10.056, 15.338], [4.264, 4.532, 17.34], [5.775, 0.612, 17.328], [2.483, 6.915, 13.633], [7.603, 9.46, 12.543], [6.197, 5.886, 17.475], [8.967, 2.144, 11.025], [3.191, 9.556, 14.477], [3.64, 1.382, 15.564], [2.29, 8.95, 16.202], [6.155, 2.132, 16.007], [4.617, 7.128, 17.962], [6.8, 7.333, 14.377]]}, "run_times": ["melt and quench of 2 cells with the learned potential PET-MAD, 64 runs (163 atoms): 2,027 to 4,912 s each on 4 vCPUs (AMD EPYC, Intel Xeon).", "r²SCAN relaxation, 127 runs (163 atoms): 136 to 1,043 s each on 16 vCPUs (AMD EPYC, Intel Xeon).", "HSE06 single point, 4 runs (163 atoms): 420 to 833 s each on 16 vCPUs (AMD EPYC, Intel Xeon)."]}